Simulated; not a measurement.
{"formula": "NbRuSb", "space_group": "F-43m", "property": "point defect", "of": {"defect": "C on Sb's site"}, "method": {"name": "r²SCAN supercell at one k-point, searched from several starting structures in PBEsol, corrected for its size, and set against HSE06's band edges", "program": "VASP 6.6.1, with our DFT code for the band edges and the permittivity, and pydefect 0.10.1 for the correction", "known_error": "Twenty-four acceptors' levels were 0.26 eV from measured ones on average, and mostly too deep; formation energies were 0.5 eV off for Schottky and Frenkel pairs, nearly all in halides, and a like calculation of neutral oxygen vacancies was 0.8 eV off."}, "notes": ["Charges from +1 to −1 were calculated, in a supercell of 48 atoms whose images lie 10.7 Å apart. There, at one mean-value k-point, away from Γ, VASP relaxed eight defect structures with PBEsol, and then, with r²SCAN, the best at each charge that the defect held. A relaxation stops, often at its first step in the second functional, once it is predicted to gain under 4 meV more in the first or 8 meV in the second, and that gain is counted. One that runs out of steps may have up to 50 meV left. The size correction (after Kumagai and Oba) uses a static permittivity of 35."], "caution": "Some of these results are doubtful; see the notes after them.", "structure": {"cell": {"a": 6.162}, "sites": [["Nb", "4a", 0, 0, 0], ["Ru", "4c", 0.25, 0.25, 0.25], ["Sb", "4b", 0.5, 0.5, 0.5]], "relaxed_in": "r²SCAN", "starting_structure": "a calculated one from the Materials Project"}, "values": {"host_band_gap_eV": 1.02, "stable_charges": [1, 0, -1], "transition_levels": [{"charges": "+1/0", "above_valence_band_eV": 0.41, "below_conduction_band_eV": 0.61}, {"charges": "0/-1", "above_valence_band_eV": 0.47, "below_conduction_band_eV": 0.55}], "formation_energy_with_fermi_level_at_valence_band_top_eV": {"+1": 5.2, "0": 5.61, "-1": 6.08}, "formation_energy_with_fermi_level_in_mid_gap_eV": 5.57, "growth_for_these_energies": {"favours_the_defect": "most", "chemical_potentials_from_elements_at_0_K_eV": {"C": -0.14, "Sb": -0.43}, "in_equilibrium_with": ["elemental Ru", "solid RuSb₂ from the Materials Project", "solid Nb₆C₅ from the Materials Project"]}, "unpaired_electrons": {"+1": 0, "0": 1, "-1": 0}, "capture_of_a_carrier": {"charge_before": 0, "captures": "electron", "zero_phonon_line_eV": 0.55, "relaxation_energy_eV": 0.27, "mean_phonon_energy_meV": 24, "huang_rhys_factor": 11.4, "classical_barrier_to_nonradiative_capture_eV": 0.07, "emission_peak_if_radiative_eV": null, "emission_width_at_300_K_eV": null}}, "ground_state": {"method": "r²SCAN", "program": "our DFT code", "energy_above_hull_meV_per_atom": 0, "magnetic_order": "none"}, "notes_on_the_results": {"notes": ["Aligned by the mean electrostatic potential, HSE06's valence-band top lies 0.29 eV below r²SCAN's, and its conduction-band bottom 0.17 eV above r²SCAN's, whose gap is 0.55 eV with the supercell's settings. These values leave out spin–orbit coupling, which narrows the ground state's gap by 0.02 eV. Unless it is said below, a deep level stays put while those edges move, so its depth changes by that edge's shift.", "At a charge of −1, it has 4 Ru at 2.51 to 2.56 Å and 6 Nb at 2.95 to 2.98 Å, where Sb had 4 Ru at 2.67 Å and 6 Nb at 3.08 Å. At a charge of 0, with one unpaired electron and 70% of the atoms' spin on four Nb and one Ru, it has 3 Ru at 2.29 to 2.34 Å and 3 Nb at 2.62 to 2.66 Å, where Sb had 4 Ru at 2.67 Å and 6 Nb at 3.08 Å (of which 3 Nb are now 3.50 to 3.54 Å away and 1 Ru is now 3.45 Å away), and lies 0.7 Å off the site. At a charge of +1, it has 3 Ru at 2.26 to 2.31 Å and 3 Nb at 2.59 to 2.67 Å, where Sb had 4 Ru at 2.67 Å and 6 Nb at 3.08 Å (of which 3 Nb are now 3.54 to 3.66 Å away and 1 Ru is now 3.45 Å away), and lies 0.8 Å off the site.", "At a charge of 0 the defect can capture an electron from the conduction-band bottom, which frees 0.55 eV. The atoms then move, by 4.1 amu^½ Å in mass-weighted distance, and give 0.27 eV to phonons, so the emission peaks at 0.28 eV. Of that relaxation, 0.03 eV is the correction for the cell's size, mostly for the ions' polarisation beyond it. The motion and its forces are only those within the cell. By the forces that set off that motion, the phonons' mean energy is 24 meV, and so the Huang–Rhys factor is 11. That makes the band 0.19 eV wide at half its height in the cold, and 0.29 eV at 300 K. The two states' parabolas cross 0.07 eV up, which is the classical barrier to capture without light. Any error in HSE06's gap passes into these energies. Stiff modes rule the phonons' mean energy, so the Huang–Rhys factor is a lower bound. By these energies so much of what the capture frees goes to phonons that it would hardly give light, so its peak and width are only for information. In our tests in GaN, this method's emission peaks were 0.15 to 0.9 eV too low.", "The charge 0 is stable by only 0.03 eV, which is within this method's error, so it may not be stable at all. Only the nearest neighbours are listed, so longer bonds may be left out.", "The remaining notes are on the crystal's structure and ground state.", "Without spin–orbit coupling, a narrow gap in r²SCAN of a compound of Sb, Te, Hg or Tl can be too wide as well as too narrow."]}, "run_times": {"this_property": ["Our DFT code, r²SCAN single point (3 atoms, 6×6×6 k-mesh): 6 s on 4 vCPUs (AMD EPYC).", "Our DFT code, HSE06 single point with band energies (3 atoms, 6×6×6 k-mesh, bands at 3 k-points): 20 s on 16 vCPUs (AMD EPYC).", "Our DFT code, r²SCAN single point with band energies (3 atoms, 7×7×7 k-mesh, bands at 4 k-points): 5 s on 4 vCPUs (AMD EPYC).", "Our DFT code, r²SCAN DFPT Γ-point phonons, permittivity and Born charges with their ground state (3 atoms, 6×6×6 k-mesh, further k-points of its own for the field's response): 14 s on 4 vCPUs (AMD EPYC).", "pydefect, finite-size charge corrections, 9 runs: 2 to 4 s each on 4 vCPUs, summing to 21 s.", "Its runs, timed or not, include those on the perfect crystal, and any on an element, but not those behind its hull of competing phases."]}}